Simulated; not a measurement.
{"formula": "In2Ir2O7", "space_group": "Fd-3m", "property": "electric field gradients and quadrupole couplings", "method": {"name": "r²SCAN", "program": "dft", "known_error": "These runs use the DFT code's usual PAW data, as the ground state did."}, "notes": ["The gradients are for atoms at rest. Vzz is the tensor's principal value of largest size. A coupling is the size of eQVzz/h, for the isotope's tabulated quadrupole moment Q (Stone, IAEA, INDC(NDS)-0833, 2021). A site's number counts its element's sites in the structure's order.", "Spin–orbit coupling is left out, which can move the gradients at and beside In and Ir. In our tests it moved some heavy elements' by next to nothing, and Bi's in Bi₂Se₃ by over half.", "The gradients are those of the magnetic state, whose order, uneven filling of the orbitals or slight distortion can give a site a gradient or an asymmetry that the structure's symmetry forbids. Where it makes a site's atoms differ, the largest is given. An NQR line leaves out the hyperfine field of that order, which would split it.", "The gradient at Ir depends on how its open d shell is filled, which spin–orbit coupling, left out here, can change. In our tests on four salts of Fe with nearly degenerate d orbitals, the splittings were mostly 1.6 to 3 times too large.", "The remaining notes are on the crystal's structure and ground state.", "Without a U, r²SCAN can turn an insulating oxide or halide with moments into a metal.", "The magnetic orders were compared without spin–orbit coupling, which is strong on Ir, and can change which is lowest.", "r²SCAN can give a metal moments that are too large, or that the real one lacks, and can choose the wrong order."], "caution": "Some of these results are doubtful; see the notes after them.", "structure": {"origin_choice": 2, "cell": {"a": 10.007}, "sites": [["In", "16c", 0, 0, 0], ["Ir", "16d", 0.5, 0.5, 0.5], ["O", "8a", 0.125, 0.125, 0.125], ["O", "48f", 0.4117, 0.125, 0.125]], "relaxed_in": "r²SCAN", "starting_structure": "a calculated one from the Alexandria database"}, "values": {"sites": {"In": {"Vzz_1e21_V_per_m2": -11.5, "asymmetry": 0.0, "isotope": "115In", "quadrupole_coupling_size_MHz": 215, "highest_NQR_line_MHz": 35.9}, "Ir": {"Vzz_1e21_V_per_m2": -8.37, "asymmetry": 0.0, "Vzz_axis": "along ⟨111⟩", "isotope": "191Ir", "quadrupole_coupling_size_MHz": 165, "highest_NQR_line_MHz": 82.5}, "O1": {"Vzz_1e21_V_per_m2": 0.0}, "O2": {"Vzz_1e21_V_per_m2": 5.67, "asymmetry": 0.81, "isotope": "17O", "quadrupole_coupling_size_MHz": 3.51, "highest_NQR_line_MHz": 0.958}}}, "ground_state": {"method": "r²SCAN", "program": "dft", "energy_above_hull_meV_per_atom": 42, "magnetic_order": "ferromagnetic"}, "notes_on_the_results": {"notes": ["Among the atoms of Ir, Vzz lies along 4 different directions.", "By Löwdin's projections in the DFT code, Ir's d orbitals hold 6.98 electrons, and dxy + dx²−y² − (dxz + dyz)/2 − dz² is −0.46, with z along the axis of Vzz. These counts move charge from anions to cations, so they compare only between sites with like neighbours, and to about 0.03 electron. A positive imbalance makes Vzz more positive, but uneven p orbitals, which aren't counted, often outweigh it.", "The gradient at Ir is less sure than the known error says.", "At In and O2, a coarser mesh of k-points may change the gradient by up to a quarter, or by 0.04 × 10²¹ V/m² where it is small.", "Where the asymmetry is near 1, Vzz's sign and axis say little.", "The remaining notes are on the crystal's structure and ground state.", "The Ir ions lie on a symmetry axis and, by a rough count from the net moment, may have their d level partly filled. Uniform strains that split it led to no clearly lower state, but no run started from a Jahn–Teller distortion that alternates from ion to ion. So r²SCAN could have missed a gap that needs such a distortion, or an order of the orbitals or charges."]}, "run_times": {"this_property": ["r²SCAN single point with electric field gradients (22 atoms, 9×9×9 k-mesh, spin-polarised): 73 s on 4 vCPUs (Intel Xeon).", "r²SCAN single point with electric field gradients on a coarser k-mesh as a check (22 atoms, 7×7×7 k-mesh, spin-polarised): 38 s on 4 vCPUs (Intel Xeon).", "r²SCAN single point (22 atoms, 8×8×8 k-mesh, spin-polarised): 25 s on 16 vCPUs (AMD EPYC).", "Together these used 14 vCPU-minutes."]}}